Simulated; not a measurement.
{"formula": "Sr8ZnSn2", "space_group": "C2/m", "property": "magnetic moments under pressure", "method": {"name": "r²SCAN, from cells of slightly less and more volume with the shape and atoms relaxed, at 0 K", "program": "dft", "known_error": "In our tests of r²SCAN on three strongly magnetic metals, the net moment's fall with pressure was within 12% of the measured one in two of them, but three times too small in YFe₂, and in 29 crystals whose d ln m/d ln V was 1 or more, another meta-GGA found no magnetic order in half, and typically differed by a factor of two in the rest."}, "notes": ["The values leave out spin–orbit coupling.", "The remaining notes are on the crystal's structure and ground state.", "r²SCAN can give a metal moments that are too large, or that the real one lacks, and can choose the wrong order."], "caution": "Some of these results are doubtful; see the notes after them.", "structure": {"cell": {"a": 20.976, "b": 5.595, "c": 7.801, "beta": 104.55}, "sites": [["Sr", "4i", 0.0926, 0, 0.4414], ["Sr", "4i", 0.1593, 0, 0.9617], ["Sr", "4i", 0.289, 0, 0.6904], ["Sr", "4i", 0.4679, 0, 0.2049], ["Zn", "2a", 0, 0, 0], ["Sn", "4i", 0.3098, 0, 0.2776]], "relaxed_in": "r²SCAN", "starting_structure": "a calculated one from the Alexandria database"}, "values": {"log_moment_slope_with_log_volume": 0.05, "hydrostatic_bulk_modulus_GPa": 19.1}, "ground_state": {"method": "r²SCAN", "program": "dft", "energy_above_hull_meV_per_atom": 58, "magnetic_order": "ferromagnetic"}, "notes_on_the_results": {"notes": ["With 2% less and more volume (steps of 0.02 in ln V), and the shape and atoms relaxed, in the same magnetic order, the pressure changes by +0.40 and −0.36 GPa, which is a bulk modulus of 19.1 GPa. Each 1% of volume changes a by 0.50%, b by 0.14% and c by 0.31%, and the angles too.", "The integral of the spin density's size, which is 0.29 μB per atom, changes by −0.23% when squeezed and by −0.03% when stretched, so d ln m/d ln V is 0.05. The net moment changes by +0.008 and −0.011 μB per formula unit.", "Its elastic constants didn't settle whether the structure is mechanically stable, and these results are for it with its symmetry kept."]}, "run_times": {"this_property": ["r²SCAN relaxation in a fixed cell, 9 runs (11 atoms, 225 k-points, spin-polarised): from 62 s (1 step) to 3.3 min (4 steps) on 16 vCPUs, summing to 17 min."]}}